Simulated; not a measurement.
{"material": "Bi(0001) on SrHfO₃(001) (orthorhombic perovskite structure)", "family": "metal films on oxides and halides", "design": {"metal": "Bi(0001)", "substrate": "SrHfO3(001)"}, "interface": "Bi(0001) on SrHfO₃(001) (orthorhombic perovskite structure)", "metal_structure": "α-arsenic", "model": "A clean film on a clean face, at 0 K. It is strained to a common cell with at least six of its atoms to a layer, and never to a smaller one or a multiple of that, even where the two lattices match, so it usually meets the face at many different sites. The work of adhesion is the work to part them, or twice the metal's surface energy if that is less. The contact angle follows from it by the Young–Dupré equation.", "method": "r²SCAN+rVV10 with PAW at 450 eV, in the DFT code. The learned potential PET-MAD searched for the face's reconstruction and the film's placing, and DFT relaxed the lowest that it found, with the ceramic's lower half held and the film's outer layers rigid. There is no dipole correction. Each material's crystal and surface energy, and an insulator's band edges, were calculated once beforehand, and aren't among this design's timed runs.", "check_against_measurements": {"summary": "The work of adhesion was compared with published wetting, mostly read at second hand (Harding 1970, Ogino 1973, Li 1992, Gladkikh 2015, and others). Nearly all is of liquid drops, whose works were divided by 0.78, the median ratio of the liquids' measured tensions to the calculated surface energies. On 46 pairs, changes were 0.73 J/m² off, against 0.84 for predicting none, but changes of substrate alone were no better than predicting none, and Fe, Co and Ni on silica came out about 1 J/m² too low. So the least change is supported only for a change of metal. A single contact angle, fitted to all pairs, does better, at 0.60. Pairs that reacted in the laboratory were left out, though some are allowed here, such as Ti on MgO. The angle was not scored, and the height and the barrier are unchecked. Three pairs that were found later, on Y₂O₃ and BaTiO₃, were missed by 0.4 to 0.6 J/m², and leave those figures nearly as they are. Only 16 of the listed crystals were compared, so the rest are unchecked, as are films of Sb, Bi and compounds.", "properties": {"work of adhesion": {"bar": "missed, with an error in a change of 0.73 J/m² where at most 0.45 was allowed, and 73% of signs right where 80% were needed", "least_change_taken_as_resolved": "0.8 J/m²"}}, "failed": {"a work of adhesion's change between two substrates": "an error in a change of 0.68 J/m², against a bar of 0.45 and 0.60 for predicting no change"}}, "warnings": ["There is no spin–orbit coupling, which weakens the bonds of metallic bismuth, and lowers the conduction edge of a compound of lead or bismuth."], "work_of_adhesion_J_per_m2": 0.42, "work_to_part_J_per_m2": 0.42, "work_to_part_before_sides_relax_J_per_m2": 0.47, "work_to_part_by_PET_MAD_J_per_m2": 0.19, "given_back_as_sides_relax_J_per_m2": {"film": 0.02, "ceramic": 0.03}, "contact_angle_degrees": 70, "metal_surface_energy_J_per_m2": 0.31, "ceramic_surface_energy_mean_of_both_faces_J_per_m2": 1.63, "first_layer_above_highest_ceramic_atom_angstrom": 2.42, "first_layer_to_nearest_ceramic_atom": {"Bi–O": {"least_angstrom": 2.6, "mean_angstrom": 3.0, "film_atoms": 8, "film_atoms_near_the_least": 4, "near_means_within_angstrom": 0.35}, "Bi–Sr": {"least_angstrom": 3.65, "mean_angstrom": 4.02, "film_atoms": 8, "film_atoms_near_the_least": 4, "near_means_within_angstrom": 0.35}, "Bi–Hf": {"least_angstrom": 3.43, "mean_angstrom": 3.83, "film_atoms": 8, "film_atoms_near_the_least": 5, "near_means_within_angstrom": 0.35}}, "in_the_top_angstrom_of_a_cell_of_the_bare_face": "4 O, 2 Sr and 2 Hf", "area_angstrom2": 141.2, "film_principal_strains": [0.0395, -0.0409], "angle_as_laid_between_film_shortest_in_plane_bond_and_face_shortest_repeat_degrees": 0.0, "k_mesh": [3, 2, 1], "electron_barrier_with_HSE06_edges_eV": 2.45, "ceramic_HSE06_gap_on_its_mesh_eV": 5.88, "barrier_range_over_the_middle_atoms_eV": 0.28, "barrier_definition": "The bulk's HSE06 conduction edge, lined up on the electrostatic potential at the slab's middle atoms, less the slab's r²SCAN+rVV10 Fermi level. The range is the span of those atoms' line-ups. That span is between single sites of a thin, relaxed slab, and isn't the mean's error. In 173 test designs the innermost atoms alone moved the mean by at most about 0.25 eV.", "bulk_HSE06_and_r2SCAN_edges_seconds_on_16_CPUs": 79, "crystals": ["SrHfO₃ is indexed in Pnma, with a = 5.781 Å, b = 8.139 Å, c = 5.754 Å, as DFT relaxed it. It started from the Materials Project's entry mp-3378, which PET-MAD relaxed first.", "Bi is indexed in R-3m, with a = 4.521 Å, c = 12.034 Å, as DFT relaxed it. It started from the Crystallography Open Database's entry 9009658, which PET-MAD relaxed first."], "structure_relaxed_by_PET_MAD": {"cell_angstrom": [[0.0, 8.139, 0.0], [-17.343, 0.0, 0.0], [0.0, 0.0, 33.901]], "elements": ["O", "O", "O", "O", "O", "O", "O", "O", "O", "Sr", "Sr", "Sr", "Hf", "Hf", "Hf", "Hf", "Hf", "Hf", "Sr", "Sr", "Sr", "O", "O", "O", "O", "O", "O", "O", "O", "O", "O", "O", "O", "O", "O", "O", "O", "O", "O", "Sr", "Sr", "Sr", "Hf", "Hf", "Hf", "Hf", "Hf", "Hf", "Sr", "Sr", "Sr", "O", "O", "O", "O", "O", "O", "O", "O", "O", "O", "O", "O", "O", "O", "O", "O", "O", "O", "Sr", "Sr", "Sr", "Hf", "Hf", "Hf", "Hf", "Hf", "Hf", "Sr", "Sr", "Sr", "O", "O", "O", "O", "O", "O", "O", "O", "O", "O", "O", "O", "O", "O", "O", "O", "O", "O", "Sr", "Sr", "Sr", "Hf", "Hf", "Hf", "Hf", "Hf", "Hf", "Sr", "Sr", "Sr", "O", "O", "O", "O", "O", "O", "O", "O", "O", "Bi", "Bi", "Bi", "Bi", "Bi", "Bi", "Bi", "Bi", "Bi", "Bi", "Bi", "Bi", "Bi", "Bi", "Bi", "Bi", "Bi", "Bi", "Bi", "Bi", "Bi", "Bi", "Bi", "Bi", "Bi", "Bi", "Bi", "Bi", "Bi", "Bi", "Bi", "Bi", "Bi", "Bi", "Bi", "Bi", "Bi", "Bi", "Bi", "Bi", "Bi", "Bi", "Bi", "Bi", "Bi", "Bi", "Bi", "Bi"], "positions_angstrom": [[-7.68, 8.093, 5.5], [-1.899, 8.093, 5.5], [-13.461, 8.093, 5.5], [-7.68, 4.115, 5.5], [-1.899, 4.115, 5.5], [-13.461, 4.115, 5.5], [-5.58, 2.034, 6.038], [-17.142, 2.034, 6.038], [-11.361, 2.034, 6.038], [-8.831, 6.104, 6.349], [-3.05, 6.104, 6.349], [-14.612, 6.104, 6.349], [-11.804, 0.048, 6.476], [-6.022, 0.048, 6.476], [-0.242, 0.048, 6.476], [-11.804, 4.021, 6.476], [-6.023, 4.021, 6.476], [-0.242, 4.021, 6.476], [-8.813, 2.035, 6.189], [-3.032, 2.035, 6.189], [-14.594, 2.035, 6.189], [-11.417, 6.104, 6.472], [-5.636, 6.104, 6.472], [-17.198, 6.104, 6.472], [-9.907, 3.899, 7.608], [-4.126, 3.899, 7.608], [-15.688, 3.899, 7.608], [-9.907, 0.17, 7.608], [-4.126, 0.17, 7.608], [-15.688, 0.17, 7.608], [-6.919, 0.25, 8.194], [-1.138, 0.25, 8.194], [-12.7, 0.25, 8.194], [-6.919, 3.819, 8.194], [-1.138, 3.819, 8.194], [-12.7, 3.819, 8.194], [-8.516, 6.104, 8.876], [-2.735, 6.104, 8.876], [-14.297, 6.104, 8.876], [-11.401, 2.034, 9.342], [-5.62, 2.034, 9.342], [-17.182, 2.034, 9.342], [-8.727, 8.123, 9.261], [-2.946, 8.123, 9.261], [-14.508, 8.123, 9.261], [-8.727, 4.086, 9.261], [-2.946, 4.086, 9.261], [-14.508, 4.086, 9.261], [-5.932, 6.104, 9.324], [-0.151, 6.104, 9.324], [-11.713, 6.104, 9.324], [-8.772, 2.035, 9.632], [-2.991, 2.035, 9.632], [-14.554, 2.035, 9.632], [-10.305, 4.371, 10.546], [-4.524, 4.371, 10.546], [-16.086, 4.371, 10.546], [-10.305, 7.838, 10.546], [-4.524, 7.838, 10.546], [-16.086, 7.838, 10.546], [-7.421, 7.856, 10.961], [-1.641, 7.861, 10.966], [-13.206, 7.868, 10.963], [-7.42, 4.342, 10.96], [-1.647, 4.341, 10.967], [-13.204, 4.341, 10.97], [-5.855, 2.03, 11.867], [-0.075, 2.031, 11.862], [-11.629, 2.037, 11.851], [-8.83, 6.1, 12.149], [-3.048, 6.1, 12.153], [-14.607, 6.112, 12.14], [-11.607, 8.127, 12.23], [-5.834, 8.117, 12.221], [-0.04, 8.123, 12.223], [-11.604, 4.078, 12.224], [-5.821, 4.082, 12.221], [-0.057, 4.081, 12.223], [-8.533, 2.046, 12.127], [-2.754, 2.035, 12.122], [-14.303, 2.015, 12.123], [-11.426, 6.102, 12.599], [-5.618, 6.101, 12.599], [-17.19, 6.101, 12.598], [-9.785, 3.86, 13.298], [-3.999, 3.835, 13.288], [-15.574, 3.835, 13.283], [-9.775, 0.212, 13.266], [-4.017, 0.234, 13.305], [-15.569, 0.221, 13.303], [-6.972, 0.148, 13.908], [-1.195, 0.161, 13.908], [-12.758, 0.187, 13.903], [-6.979, 3.898, 13.892], [-1.178, 3.892, 13.917], [-12.759, 3.877, 13.917], [-8.516, 6.106, 14.964], [-2.738, 6.102, 14.939], [-14.286, 6.088, 14.948], [-11.713, 2.017, 15.389], [-5.914, 2.04, 15.256], [-0.122, 2.011, 15.312], [-8.882, 0.032, 14.992], [-3.071, 0.04, 14.993], [-14.649, 0.03, 15.032], [-8.859, 4.025, 15.019], [-3.098, 4.023, 15.026], [-14.631, 4.025, 14.962], [-5.94, 6.081, 15.143], [-0.177, 6.109, 15.135], [-11.715, 6.092, 15.139], [-8.481, 2.02, 15.368], [-2.701, 2.025, 15.394], [-14.295, 2.048, 15.402], [-10.517, 4.099, 16.031], [-4.781, 4.1, 15.987], [-16.304, 4.13, 16.058], [-10.566, 8.067, 15.985], [-4.729, 8.059, 16.055], [-16.314, 8.049, 16.013], [-18.23, 8.373, 18.491], [-15.815, 12.503, 18.476], [-22.476, 8.491, 18.541], [-20.204, 12.426, 18.49], [-26.616, 8.419, 18.535], [-24.679, 12.423, 18.514], [-31.105, 8.265, 18.481], [-29.061, 12.606, 18.539], [-20.275, 9.832, 20.175], [-18.052, 13.855, 20.063], [-24.624, 9.897, 20.312], [-22.429, 13.869, 19.958], [-28.938, 9.81, 19.931], [-26.789, 13.9, 20.09], [-15.942, 9.757, 19.939], [-31.099, 13.967, 20.36], [-18.112, 11.463, 22.777], [-15.944, 7.393, 22.777], [-22.448, 11.463, 22.777], [-20.28, 7.393, 22.777], [-26.784, 11.463, 22.777], [-24.616, 7.393, 22.777], [-31.119, 11.463, 22.777], [-28.951, 7.393, 22.777], [-18.112, 8.75, 24.39], [-15.944, 12.82, 24.39], [-22.448, 8.75, 24.39], [-20.28, 12.82, 24.39], [-26.784, 8.75, 24.39], [-24.616, 12.82, 24.39], [-31.119, 8.75, 24.39], [-28.951, 12.82, 24.39], [-20.28, 10.106, 26.788], [-18.112, 14.176, 26.788], [-24.616, 10.106, 26.788], [-22.448, 14.176, 26.788], [-28.951, 10.106, 26.788], [-26.784, 14.176, 26.788], [-15.944, 10.106, 26.788], [-31.119, 14.176, 26.788], [-18.112, 11.463, 28.401], [-15.944, 7.393, 28.401], [-22.448, 11.463, 28.401], [-20.28, 7.393, 28.401], [-26.784, 11.463, 28.401], [-24.616, 7.393, 28.401], [-31.119, 11.463, 28.401], [-28.951, 7.393, 28.401]]}, "structure_relaxed_by_DFT": {"cell_angstrom": [[0.0, 8.139, 0.0], [-17.343, 0.0, 0.0], [0.0, 0.0, 33.901]], "elements": ["O", "O", "O", "O", "O", "O", "O", "O", "O", "Sr", "Sr", "Sr", "Hf", "Hf", "Hf", "Hf", "Hf", "Hf", "Sr", "Sr", "Sr", "O", "O", "O", "O", "O", "O", "O", "O", "O", "O", "O", "O", "O", "O", "O", "O", "O", "O", "Sr", "Sr", "Sr", "Hf", "Hf", "Hf", "Hf", "Hf", "Hf", "Sr", "Sr", "Sr", "O", "O", "O", "O", "O", "O", "O", "O", "O", "O", "O", "O", "O", "O", "O", "O", "O", "O", "Sr", "Sr", "Sr", "Hf", "Hf", "Hf", "Hf", "Hf", "Hf", "Sr", "Sr", "Sr", "O", "O", "O", "O", "O", "O", "O", "O", "O", "O", "O", "O", "O", "O", "O", "O", "O", "O", "Sr", "Sr", "Sr", "Hf", "Hf", "Hf", "Hf", "Hf", "Hf", "Sr", "Sr", "Sr", "O", "O", "O", "O", "O", "O", "O", "O", "O", "Bi", "Bi", "Bi", "Bi", "Bi", "Bi", "Bi", "Bi", "Bi", "Bi", "Bi", "Bi", "Bi", "Bi", "Bi", "Bi", "Bi", "Bi", "Bi", "Bi", "Bi", "Bi", "Bi", "Bi", "Bi", "Bi", "Bi", "Bi", "Bi", "Bi", "Bi", "Bi", "Bi", "Bi", "Bi", "Bi", "Bi", "Bi", "Bi", "Bi", "Bi", "Bi", "Bi", "Bi", "Bi", "Bi", "Bi", "Bi"], "positions_angstrom": [[-7.68, 8.093, 5.5], [-1.899, 8.093, 5.5], [-13.461, 8.093, 5.5], [-7.68, 4.115, 5.5], [-1.899, 4.115, 5.5], [-13.461, 4.115, 5.5], [-5.58, 2.034, 6.038], [-17.142, 2.034, 6.038], [-11.361, 2.034, 6.038], [-8.831, 6.104, 6.349], [-3.05, 6.104, 6.349], [-14.612, 6.104, 6.349], [-11.804, 0.048, 6.476], [-6.022, 0.048, 6.476], [-0.242, 0.048, 6.476], [-11.804, 4.021, 6.476], [-6.023, 4.021, 6.476], [-0.242, 4.021, 6.476], [-8.813, 2.035, 6.189], [-3.032, 2.035, 6.189], [-14.594, 2.035, 6.189], [-11.417, 6.104, 6.472], [-5.636, 6.104, 6.472], [-17.198, 6.104, 6.472], [-9.907, 3.899, 7.608], [-4.126, 3.899, 7.608], [-15.688, 3.899, 7.608], [-9.907, 0.17, 7.608], [-4.126, 0.17, 7.608], [-15.688, 0.17, 7.608], [-6.919, 0.25, 8.194], [-1.138, 0.25, 8.194], [-12.7, 0.25, 8.194], [-6.919, 3.819, 8.194], [-1.138, 3.819, 8.194], [-12.7, 3.819, 8.194], [-8.516, 6.104, 8.876], [-2.735, 6.104, 8.876], [-14.297, 6.104, 8.876], [-11.401, 2.034, 9.342], [-5.62, 2.034, 9.342], [-17.182, 2.034, 9.342], [-8.727, 8.123, 9.261], [-2.946, 8.123, 9.261], [-14.508, 8.123, 9.261], [-8.727, 4.086, 9.261], [-2.946, 4.086, 9.261], [-14.508, 4.086, 9.261], [-5.932, 6.104, 9.324], [-0.151, 6.104, 9.324], [-11.713, 6.104, 9.324], [-8.772, 2.035, 9.632], [-2.991, 2.035, 9.632], [-14.554, 2.035, 9.632], [-10.305, 4.371, 10.546], [-4.524, 4.371, 10.546], [-16.086, 4.371, 10.546], [-10.305, 7.838, 10.546], [-4.524, 7.838, 10.546], [-16.086, 7.838, 10.546], [-7.424, 7.858, 10.947], [-1.642, 7.861, 10.948], [-13.208, 7.868, 10.948], [-7.424, 4.345, 10.946], [-1.644, 4.345, 10.945], [-13.205, 4.344, 10.952], [-5.867, 2.031, 11.846], [-0.081, 2.032, 11.842], [-11.637, 2.036, 11.837], [-8.826, 6.097, 12.148], [-3.044, 6.099, 12.15], [-14.603, 6.112, 12.144], [-11.608, 8.128, 12.215], [-5.831, 8.121, 12.211], [-0.038, 8.124, 12.209], [-11.604, 4.078, 12.215], [-5.822, 4.081, 12.21], [-0.05, 4.082, 12.208], [-8.516, 2.049, 12.126], [-2.729, 2.038, 12.125], [-14.287, 2.013, 12.126], [-11.432, 6.103, 12.581], [-5.636, 6.102, 12.585], [-17.201, 6.102, 12.581], [-9.796, 3.851, 13.293], [-4.013, 3.834, 13.272], [-15.565, 3.836, 13.254], [-9.785, 0.227, 13.255], [-4.015, 0.239, 13.278], [-15.582, 0.23, 13.292], [-6.98, 0.162, 13.892], [-1.201, 0.165, 13.886], [-12.764, 0.186, 13.887], [-6.985, 3.894, 13.882], [-1.199, 3.889, 13.883], [-12.759, 3.884, 13.902], [-8.537, 6.107, 14.92], [-2.752, 6.104, 14.909], [-14.305, 6.093, 14.918], [-11.721, 2.021, 15.372], [-5.921, 2.044, 15.285], [-0.127, 2.014, 15.298], [-8.878, 0.034, 14.965], [-3.074, 0.04, 14.969], [-14.656, 0.032, 15.017], [-8.86, 4.027, 15.007], [-3.097, 4.024, 14.997], [-14.647, 4.028, 14.947], [-5.945, 6.076, 15.124], [-0.18, 6.113, 15.108], [-11.722, 6.099, 15.111], [-8.487, 2.022, 15.368], [-2.708, 2.026, 15.37], [-14.298, 2.049, 15.379], [-10.516, 4.104, 16.016], [-4.767, 4.103, 15.978], [-16.338, 4.125, 15.967], [-10.556, 8.07, 15.968], [-4.738, 8.054, 15.996], [-16.314, 8.05, 15.999], [-18.219, 8.402, 18.416], [-15.818, 12.579, 18.495], [-22.511, 8.522, 18.526], [-20.204, 12.498, 18.401], [-26.608, 8.447, 18.416], [-24.672, 12.476, 18.392], [-31.118, 8.31, 18.406], [-29.11, 12.608, 18.434], [-20.272, 9.889, 20.102], [-18.089, 13.92, 20.08], [-24.652, 9.96, 20.242], [-22.451, 13.882, 19.94], [-28.924, 9.828, 19.878], [-26.82, 13.911, 19.985], [-15.956, 9.795, 19.928], [-31.09, 14.01, 20.309], [-18.11, 11.476, 22.568], [-15.943, 7.407, 22.568], [-22.446, 11.476, 22.568], [-20.278, 7.407, 22.568], [-26.782, 11.476, 22.568], [-24.614, 7.407, 22.568], [-31.118, 11.476, 22.568], [-28.95, 7.407, 22.568], [-18.11, 8.763, 24.181], [-15.943, 12.833, 24.181], [-22.446, 8.763, 24.181], [-20.278, 12.833, 24.181], [-26.782, 8.763, 24.181], [-24.614, 12.833, 24.181], [-31.118, 8.763, 24.181], [-28.95, 12.833, 24.181], [-20.278, 10.12, 26.58], [-18.11, 14.19, 26.58], [-24.614, 10.12, 26.58], [-22.446, 14.19, 26.58], [-28.95, 10.12, 26.58], [-26.782, 14.19, 26.58], [-15.943, 10.12, 26.58], [-31.118, 14.19, 26.58], [-18.11, 11.476, 28.192], [-15.943, 7.407, 28.192], [-22.446, 11.476, 28.192], [-20.278, 7.407, 28.192], [-26.782, 11.476, 28.192], [-24.614, 7.407, 28.192], [-31.118, 11.476, 28.192], [-28.95, 7.407, 28.192]]}, "run_times": ["search of a film's placings with PET-MAD (168 atoms): 99 s on 16 vCPUs (AMD EPYC).", "r²SCAN+rVV10 relaxation of a slab, 5 runs (48 to 168 atoms): 83 to 2,162 s each on 16 vCPUs (AMD EPYC, Intel Xeon).", "r²SCAN+rVV10 levels of a slab (168 atoms): 176 s on 16 vCPUs (AMD EPYC)."]}